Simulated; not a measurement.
{"formula": "CaLaSb", "space_group": "I4/mmm", "property": "magnetic ground state among collinear orders", "method": {"name": "r²SCAN+rVV10", "program": "dft", "known_error": "On metals with no moment on V to Ni or in an f shell in our tests, it told rightly whether a magnet has a net moment or is an antiferromagnet in 4 of 7, gave moments to 7 of 18 that have no magnetic order, and made weak magnets' moments several times too large. Its competing phases and elements may have used one too. Put on one zero, their energies agreed within 0.13 meV per atom in nine of ten, but about one magnetic run in fifty ended in another state."}, "notes": ["The moments are spins alone, and a site's is that within a sphere whose radius is about 0.4 of its atom's shortest bond.", "The values leave out spin–orbit coupling."], "caution": "Some of these results are doubtful; see the notes after them.", "values": {"magnetic_order": "antiferromagnetic", "kind_of_order_is_decided_in_this_method": true, "net_moment_μB_per_formula_unit": 0.0, "site_moments_μB": {"La": [0.09, -0.09]}, "list_of_orders": [{"order": "the ground state's order", "energy_meV_per_magnetic_atom": -24}, {"order": "no moments", "energy_meV_per_magnetic_atom": 0}]}, "structure": {"cell": {"a": 4.684, "c": 17.377}, "sites": [["Ca", "4c", 0, 0.5, 0], ["La", "4e", 0, 0, 0.1785], ["Sb", "4e", 0, 0, 0.3678]], "relaxed_in": "r²SCAN+rVV10", "starting_structure": "a calculated one, made by putting other elements into a structure from the Materials Project or the Crystallography Open Database and relaxing it with the learned potential PET-OMat"}, "ground_state": {"method": "r²SCAN+rVV10", "program": "dft", "energy_above_hull_meV_per_atom": 0}, "notes_on_the_results": {"notes": ["By their coarse meshes of k-points, the list's energies can be several meV off.", "Spins are opposed in all of the La–La pairs at 4.14 Å and in none at 4.68 Å. The spins form alternating (001) layers, 2.5 to 6.2 Å apart. Only some starts reach its moments, and DFT often gives such a metal moments that the real one lacks, so this one's may not be real.", "This is the lowest state found from eight collinear starts. The list's distances and energies, per La, are from rougher runs with fewer k-points, on the structure relaxed from parallel spins. With the two compared states relaxed and with the full k-points, this state lies 26 meV per La below the state without moments."]}}